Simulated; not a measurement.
{"formula": "La6TeSe3S2", "space_group": "C2/m", "property": "optical response and colour of a metal", "method": {"name": "r²SCAN+rVV10", "program": "dft", "known_error": "In our tests on 21 metals, its reflectance near 633 nm missed the measured one by 4 percentage points in the median, but by 19 to 28 in copper, TiN and AuAl₂, and in an earlier test by 38 in VN."}, "notes": ["The spectrum is that of independent particles, without local fields or spin–orbit coupling. The free electrons' damping isn't calculated, but taken as 0.1 eV. The transitions between bands are smeared by 0.1 eV, and their lifetimes, which would smooth peaks and dips, are left out.", "A reflectance is a flat surface's at normal incidence, and the colour is that of its mirror reflection in daylight. They and ε are means over polarisations. The film is free-standing and has that mean ε, and the sunlight is AM1.5G. The sphere is far smaller than the wavelength, and a value for a range is a mean over photon energy. The dip is the lowest clear local minimum from 390 to 750 nm, and its place is only rough.", "r²SCAN+rVV10 misplaces the f levels of La, so the transitions from or to them are unreliable.", "The lowest plasmon is taken as the first energy at which ε₁ rises through zero with an ε₂ under 2, or under 5 if that zero is sharp. The strongest peak of energy loss can lie far higher. Over 8 eV ε₁ often grazes zero, so the plasmon can be many eV wide, and another zero could have counted. Its energy hasn't been tested against measurement."], "structure": {"cell": {"a": 18.721, "b": 4.283, "c": 8.633, "beta": 103.1}, "sites": [["La", "4i", 0.17, 0, 0.5748], ["La", "4i", 0.1732, 0, 0.1009], ["La", "4i", 0.4926, 0, 0.7317], ["Te", "2a", 0, 0, 0], ["Se", "2c", 0, 0, 0.5], ["Se", "4i", 0.3379, 0, 0.1673], ["S", "4i", 0.3308, 0, 0.6635]], "relaxed_in": "r²SCAN+rVV10", "starting_structure": "a calculated one from the Alexandria database"}, "values": {"unscreened_plasma_energy_of_free_electrons_eV": 3.82, "least_unscreened_plasma_energy_over_polarisations_eV": 3.38, "polarisation_of_plasmon_and_onset": "in the direction in which the crystal conducts best", "lowest_plasmon_eV": 11.31, "interband_onset_eV": null, "reflectance_percent": {"450 nm": 15, "550 nm": 20, "633 nm": 40, "650 nm": 47}, "permittivity_at_633_nm": {"ε1": -1.5, "ε2": 2.4}, "dip_in_reflectance": {"wavelength_nm": 400, "reflectance_percent": 11}, "interband_ε2": {"0.5 eV": 50, "0.75 eV": 16, "1 eV": 7.0, "1.25 eV": 4.1, "1.5 eV": 3.1, "2 eV": 2.3, "3 eV": 2.1, "5 eV": 7.3}, "plasmonic_quality_−ε1/ε2_at_633_nm": 0.61, "colour_CIELAB": {"L*": 55, "a*": 12, "b*": 14, "C*": 18}, "sunlight_absorbed_by_an_opaque_piece_percent": 44, "daylight_through_a_10_nm_film_percent": 73, "width_of_hyperbolic_range_eV": 0.0, "absorption_of_a_small_sphere_in_water_um2_per_um3": {"400 to 700 nm": 33, "700 to 1350 nm": 17}, "mean_interband_ε2_from_800_to_2500_nm": 12}, "ground_state": {"method": "r²SCAN+rVV10", "program": "dft", "energy_above_hull_meV_per_atom": 32, "magnetic_order": "none"}, "notes_on_the_results": {"notes": ["The free electrons' plasma energy is 3.82 eV (4.1 nearly perpendicular to the bc plane, 3.9 along b and 3.4 at 9° from c). The plasmon is given for light polarised in the direction in which the crystal conducts best. That polarisation's ε₁ first rises through zero at 2.11 eV, but with an ε₂ of 2.6 that is too damped to count as a plasmon. With such a loss a zero counts only if its width is under a fifth of its energy, and this one's width is 0.66 eV. The lowest zero that is sharp, or has little loss, is the plasmon at 11.31 eV.", "Up to 8 eV, the mean ε₂ of the transitions between bands has local peaks of 3.3 at 2.4 eV and 8.4 at 5.7 eV. For light polarised in the direction in which the crystal conducts best, the ε₂ of the transitions between bands is already over 1 at 0.3 eV, the lowest energy that is looked at, so no onset is given. A clear window, in which it stays under 1 just above the plasmon, is looked for only where the plasmon lies under 5 eV.", "At 633 nm, depending on the polarisation, the reflectance runs from 38 to 41%, a contrast of 3 points.", "Between 0.5 and 5 eV, a small sphere of it in water absorbs with its most prominent peak at 1.81 eV, where its cross-section for each volume is 75 μm² per μm³ and ε is −3.2 + 2.4i for the polarisation that absorbs most. The sphere's plasmon needs ε₁ near −3.5 and a small ε₂.", "From 7.50 eV to 7.62 eV, ε₁ is negative for one polarisation and positive for another. But to count as hyperbolic it has to be larger in size than ε₂ in both, and no such range is 0.05 eV wide. Within that stretch it comes nearest at 7.57 eV, where ε is −0.27 + 7.5i nearly perpendicular to the ab plane and 0.31 + 7.5i at 5° from a."]}, "run_times": {"this_property": ["r²SCAN+rVV10 single point with independent-particle optics (12 atoms, 200 k-points, 100-point k-mesh for the optics, 237 bands, k·p interpolation between the k-points): 85 s on 16 vCPUs (AMD EPYC)."]}}